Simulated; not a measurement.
{"material": "P6₃/mmc Nd(0001) on C2 Ni₅Ge₃(001)", "family": "joints between two conductors", "design": {"substrate": "Ni5Ge3", "film": "Nd", "fit": 1}, "method": "One abrupt interface between two stoichiometric slabs in vacuum, at 0 K, with the film strained to the substrate. Indices are on the axes of each space group's standard setting. Each crystal was relaxed beforehand in r²SCAN+rVV10 in VASP. The learned potential PET-MAD ranked its faces and endings, and with D3 chose the arrangement, and but for magnetic metals and some other magnets set the film's thinning and inner displacements and each slab's far face, which DFT holds as they are. r²SCAN+rVV10 in our DFT code (PAW, 480 eV, dipole correction) relaxed up to 6 Å on each side of the interface, and the same atoms of each slab alone, for up to three pairs of endings. The values are those of the pair with the highest work of separation less the cost of its two cuts, which is the potential's less what the bare slabs gain in DFT.", "check_against_measurements": {"summary": "The works were compared with published values for 30 pairs. The 6 pairs of solid elements, whose values rest on estimated surface energies, were 0.27 J/m² off (root mean square), but the 24 of a metal on a carbide, nitride or boride, mostly measured as liquid drops and then raised by 28% (the median by which the solid metals' calculated surface energies exceed their liquids' measured surface tensions), were 1.3 J/m² too high on average, and their differences hardly beat predicting none (1.15 against 1.26 J/m²). The work functions of 41 faces, nearly all of elements, were 0.31 eV off, and 0.11 eV too low on average. Works between other compounds, and the distance, are unchecked. About a fifth of the library was added after this comparison: most of its magnets, ordered alloys and semimetals, every crystal of over 24 atoms, and those with Pr, Nd or a noble gas.", "properties": {"work of separation": {"bar": "missed, with an error in a change of 1.18 J/m², against a bar of 0.45 and 1.44 for predicting no change", "least_change_taken_as_resolved": "1.45 J/m²"}, "contact potential": {"bar": "missed, with an error in a change of 0.41 eV, against a bar of 0.30 and 0.82 for predicting no change", "least_change_taken_as_resolved": "0.45 eV"}}}, "warnings": ["The 4f electrons of Nd are held in the core, as for a trivalent atom, by pslibrary's PAW files with an added f projector that was set by agreement with VASP.", "Nothing tests how far the two crystals would react in time, or whether this interface could be grown. Other faces, endings or oxygen contents can give very different values."], "substrate": {"formula": "Ni5Ge3", "space_group": "C2", "lattice_lengths_A": [10.693, 6.659, 6.286], "face": "(001)", "cells_in_the_ending": 1, "outer_planes_before_relaxing": "Ni, NiGe at 0.4 Å, NiGe at 0.9 Å, Ni at 1.3 Å", "on_the_relaxed_bare_face": "each element's outermost atom lies at a depth of 0.0 Å for Ni and 0.3 Å for Ge", "bare_work_function_eV": 4.73}, "film": {"formula": "Nd", "space_group": "P6_3/mmc", "lattice_lengths_A": [3.691, 3.691, 11.843], "face": "(0001)", "cells_in_the_ending": 1, "outer_planes_before_relaxing": "Nd, Nd at 3.0 Å", "note": "The lattice lengths are the unstrained crystal's, and the bare levels the strained film's.", "bare_work_function_eV": 3.34}, "fit": "3 cells of Nd(0001) on 1 of Ni₅Ge₃(001), with [01-10] along [1-10], in 35.6 Å² and 60 atoms; the film is strained by +4.2% and −3.4% in the plane and −0.8% along its normal", "values": {"work_of_separation_J_per_m2": 3.39, "shortest_distance_across_A": 2.59, "contact_potential_eV": -1.39}, "standard_errors": {}, "definitions": {"work_of_separation_J_per_m2": "The energy to part the interface into two relaxed slabs, with the film still strained.", "shortest_distance_across_A": "The shortest distance between an atom of the substrate and one of the film.", "contact_potential_eV": "The film's work function less the substrate's, on the bare faces that join."}, "search": ["the learned potential PET-MAD, with D3's dispersion, relaxed 96 placings of 3 pairs of endings, and has a work of separation of 3.34 J/m² for this one", "Ni₅Ge₃ ends, before relaxing and in one cell of its face, in Ni, NiGe at 0.4 Å, NiGe at 0.9 Å, Ni at 1.3 Å", "Nd ends, before relaxing and in one cell of its face, in Nd, Nd at 3.0 Å", "the potential has no spin, and was given La in place of Nd"], "other_endings": ["in the same DFT with Ni₅Ge₃ ending in Ni, NiGe at 0.4 Å, NiGe at 0.9 Å, Ni at 1.2 Å, which ranks 0.00 J/m² behind: contact potential −1.40 eV and work of separation 3.39 J/m², with a bare work function of 4.74 eV for Ni₅Ge₃ and Nd–Ni nearest across (its joined cell's furthest atom, of Nd, moved 0.90 Å)", "in the same DFT with Ni₅Ge₃ ending in Ge, Ni at 0.5 Å, NiGe at 1.0 Å, NiGe at 1.5 Å, which ranks 0.27 J/m² behind: contact potential −1.54 eV and work of separation 3.10 J/m², with a bare work function of 4.88 eV for Ni₅Ge₃ and Nd–Ni nearest across (its joined cell's furthest atom, of Nd, moved 0.96 Å)", "another pair of endings ties with the first, in this ranking or in the potential's alone, so its values could have come first"], "bonding": "shortest distance across 2.59 Å (Nd–Ni, the film's atom first); contacts within 1.17 times their covalent radii and 0.7 Å of both atoms' shortest: Nd–Ni 28.1 per nm² at 2.59–3.38 Å, Nd–Ge 11.2 per nm² at 2.99–3.26 Å", "structure": {"cell_A": [[6.298, 0.0, 0.0], [2.779, 5.652, 0.0], [0.0, 0.0, 40.32]], "symbols": "Ge Ni Ni Ge Ni Ge Ni Ni Ge Ni Ni Ge Ni Ge Ni Ni Ge Ni Ni Ge Ni Ge Ni Ni Ge Ni Ni Ge Ni Ge Ni Ni Ge Ni Ni Ge Ni Ge Ni Ni Ge Ni Ni Ge Ni Ge Ni Ni Nd Nd Nd Nd Nd Nd Nd Nd Nd Nd Nd Nd", "substrate_atoms": 48, "positions_from_the_learned_potential_A": [[2.4, 3.81, 7.21], [2.72, 1.49, 7.7], [6.73, 2.75, 8.13], [5.74, 4.86, 8.11], [0.75, 0.11, 8.22], [4.98, 1.22, 8.16], [4.1, 3.3, 8.78], [7.9, 4.72, 9.3], [1.97, 2.17, 9.75], [5.88, 3.82, 10.39], [6.05, 1.24, 10.37], [3.75, 4.84, 10.66], [3.94, 2.45, 11.18], [4.13, 0.03, 11.31], [8.09, 3.66, 11.57], [1.95, 1.04, 11.85], [6.04, 2.53, 12.41], [2.83, 5.55, 12.95], [4.08, 1.16, 13.31], [2.95, 3.19, 13.49], [7.11, 4.33, 13.74], [4.96, 5.48, 14.01], [1.05, 1.86, 14.23], [5.08, 3.14, 14.54], [5.41, 0.48, 15.1], [3.18, 1.96, 15.66], [6.1, 5.0, 15.98], [7.42, 3.1, 16.19], [1.21, 0.66, 16.47], [4.07, 3.89, 16.72], [5.39, 1.98, 16.9], [8.3, 5.03, 17.25], [3.27, 0.87, 17.78], [6.41, 3.85, 18.34], [4.13, 5.14, 18.65], [6.56, 1.54, 18.88], [4.35, 2.66, 19.13], [2.24, 3.78, 19.49], [4.64, 0.18, 19.5], [2.4, 1.41, 20.02], [5.36, 4.45, 20.47], [0.41, 0.26, 20.94], [3.4, 3.4, 21.53], [4.49, 1.26, 21.54], [7.49, 4.51, 21.65], [1.48, 2.17, 22.2], [2.6, 0.04, 22.42], [5.63, 3.06, 22.44], [2.49, 0.02, 33.11], [3.48, 1.84, 30.33], [7.15, 2.06, 27.27], [3.51, 1.89, 24.55], [2.24, 3.79, 33.11], [3.23, 5.61, 30.33], [4.38, 0.6, 27.33], [2.92, 5.51, 23.76], [5.51, 1.91, 33.11], [6.5, 3.73, 30.33], [3.78, 4.27, 27.33], [6.37, 3.82, 24.76]], "relaxed_positions_A": [[2.4, 3.81, 7.21], [2.72, 1.49, 7.7], [6.73, 2.75, 8.13], [5.74, 4.86, 8.11], [0.75, 0.11, 8.22], [4.98, 1.22, 8.16], [4.1, 3.3, 8.78], [7.9, 4.72, 9.3], [1.97, 2.17, 9.75], [5.88, 3.82, 10.39], [6.05, 1.24, 10.37], [3.75, 4.84, 10.66], [3.94, 2.45, 11.18], [4.13, 0.03, 11.31], [8.09, 3.66, 11.57], [1.95, 1.04, 11.85], [6.04, 2.53, 12.41], [2.83, 5.55, 12.95], [4.08, 1.16, 13.31], [2.95, 3.19, 13.49], [7.11, 4.33, 13.74], [4.96, 5.48, 14.01], [1.05, 1.86, 14.23], [5.08, 3.14, 14.54], [5.41, 0.48, 15.1], [3.18, 1.96, 15.66], [6.1, 5.0, 15.98], [7.42, 3.1, 16.19], [1.21, 0.66, 16.47], [4.07, 3.89, 16.72], [5.39, 1.98, 16.9], [8.3, 5.03, 17.25], [3.29, 0.84, 17.8], [6.4, 3.85, 18.33], [4.11, 5.14, 18.65], [6.53, 1.53, 18.92], [4.36, 2.65, 19.16], [2.23, 3.78, 19.47], [4.63, 0.16, 19.56], [2.37, 1.41, 19.99], [5.39, 4.46, 20.45], [0.43, 0.22, 20.98], [3.37, 3.35, 21.51], [4.53, 1.24, 21.63], [7.52, 4.53, 21.77], [1.42, 2.18, 22.17], [2.6, 0.09, 22.39], [5.6, 3.1, 22.37], [2.25, 0.34, 33.14], [3.24, 2.16, 30.36], [7.43, 2.09, 27.39], [3.45, 2.07, 24.47], [2.01, 4.11, 33.14], [2.99, 5.92, 30.36], [4.44, 0.33, 27.46], [3.01, 5.7, 23.91], [5.28, 2.22, 33.14], [6.27, 4.04, 30.36], [4.07, 4.13, 27.39], [6.36, 4.03, 24.66]], "largest_force_eV_per_A": 0.073}, "run_times": ["structure search with the learned potential PET-MAD and D3 (60 atoms): 361 s on 16 vCPUs (AMD EPYC).", "r²SCAN+rVV10 relaxation of a slab in our DFT code, 6 runs (48 to 60 atoms): 101 to 851 s each on 16 vCPUs (AMD EPYC, Intel Xeon).", "r²SCAN+rVV10 single point of a slab in our DFT code, 6 runs (48 to 60 atoms): 103 to 343 s each on 16 vCPUs (Intel Xeon).", "r²SCAN+rVV10 relaxation of a slab in our DFT code (12 atoms): 287 s on 16 vCPUs (Intel Xeon).", "r²SCAN+rVV10 single point of a slab in our DFT code (12 atoms): 51 s on 16 vCPUs (Intel Xeon)."]}